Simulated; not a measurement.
{"formula": "Rb2Ce2VSe6", "space_group": "C2/m", "property": "magnetic ground state among collinear orders", "method": {"name": "r²SCAN+rVV10", "program": "dft", "known_error": "On compounds of Ce, Yb and the actinides in our tests, it told rightly whether a magnet has a net moment or is an antiferromagnet in 29 of 41, and gave moments to 30 of 43 that have no magnetic order. Its competing phases and elements may have used any of our builds. Put on one zero, their energies agreed within 0.13 meV per atom in nine of ten, but about one magnetic run in fifty ended in another state."}, "notes": ["The moments are spins alone, and a site's is that within a sphere whose radius is about 0.4 of its atom's shortest bond.", "A label such as Se1 counts that element's sites, in the structure's order.", "r²SCAN leaves the 4f electron of trivalent Ce at the Fermi level, which can make an insulator a metal. A partly filled 4f shell has several states in r²SCAN, and a calculation can end in one that is up to 0.1 eV per atom above the lowest.", "Beside the open 4f shell of trivalent Ce, Eu or Yb, the gap in r²SCAN+rVV10 usually opens at the 4f levels, and was 4 to 8 times too narrow in our tests on five oxides.", "The moment on Ce is the spin alone, without the orbital moment, which opposes the spin and is usually larger."], "caution": "Some of these results are doubtful; see the notes after them.", "values": {"magnetic_order": "ferromagnetic", "kind_of_order_is_decided_in_this_method": false, "net_moment_μB_per_formula_unit": 3.0, "magnetisation_T": 0.1, "site_moments_μB": {"Ce": 0.37, "V": 2.21, "Se1": -0.04, "Se2": -0.05}, "list_of_orders": [{"order": "parallel spins", "energy_meV_per_magnetic_atom": 0}, {"order": "spins opposed in none of the V–V pairs at 6.98 Å and all of the Ce–Ce pairs at 8.41 Å", "energy_meV_per_magnetic_atom": 0.2}, {"order": "spins opposed in 1/4 of the V–V pairs at 6.98 Å and 3/4 of the Ce–Ce pairs at 8.41 Å", "energy_meV_per_magnetic_atom": 11.5}, {"order": "spins opposed in all of the V–V pairs at 6.98 Å and none of the Ce–Ce pairs at 8.41 Å (0.2 μB on Ce)", "energy_meV_per_magnetic_atom": 30}]}, "structure": {"cell": {"a": 7.057, "b": 12.056, "c": 8.444, "beta": 106.65}, "sites": [["Rb", "4g", 0, 0.1718, 0], ["Ce", "4h", 0, 0.3329, 0.5], ["V", "2c", 0, 0, 0.5], ["Se", "4i", 0.2457, 0, 0.3101], ["Se", "8j", 0.2237, 0.1556, 0.6916]], "relaxed_in": "r²SCAN+rVV10", "starting_structure": "a calculated one from the Alexandria database"}, "ground_state": {"method": "r²SCAN+rVV10", "program": "dft", "energy_above_hull_meV_per_atom": 89}, "notes_on_the_results": {"notes": ["By their coarse meshes of k-points, the list's energies can be several meV off.", "The magnetic order is undecided, since the lowest states are too close to rank with confidence. One of them has opposed spins and no net moment, and the values are for another.", "This is the lowest state found from 13 collinear starts. The list's distances and energies, per V, are from rougher runs with fewer k-points, on the structure relaxed from parallel spins. With the full k-points, and relaxed only where that promised a gain, the best other state lies 0.2 meV per V higher. The list leaves out further states, from +24 up."]}}